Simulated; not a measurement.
{"formula": "Pb3GeO5", "space_group": "P2_1", "property": "Raman spectrum", "method": {"name": "harmonic modes at Γ, from force constants, Born charges and Raman tensors by perturbation theory in r²SCAN, with Placzek's formula for a powder's areas at 532 nm and 300 K, off resonance", "program": "The DFT code, with our own scripts for the modes, their symmetries and their areas", "known_error": "In our tests on 40 insulators, half of 110 measured Raman lines were met within 1.4%, and nine in ten within 7%; the line of largest area was the one that is measured strongest in 8 of 10 crystals (whose spectra we took from memory), and no efficiency was set against a measured one."}, "notes": ["Strongest means of largest area. Widths aren't calculated, and a narrow line may stand taller.", "Only a few kinds of bond are examined in naming a mode's motion, so it may also stretch others.", "The vibrations are calculated without spin–orbit coupling, which can shift them with such heavy atoms.", "Stability away from Γ wasn't calculated.", "The remaining notes are on the crystal's structure and ground state.", "The gap in r²SCAN is typically 20 to 30% too narrow, by our tests.", "With spin–orbit coupling a gap in r²SCAN is usually too narrow, so it needn't be nearer the real one than the gap without."], "caution": "Some of these results are doubtful; see the notes after them.", "values": {"lines_allowed_by_symmetry": 51, "strongest_line_cm-1": 144, "strongest_line_percent_of_area": 28, "strongest_line_efficiency_1e-9_per_cm_per_sr": 490, "total_efficiency_1e-9_per_cm_per_sr": 1800, "lines": [{"frequency_cm-1": 31, "symmetry": "A", "area_percent_of_strongest": null, "kinetic_energy_and_motion": "Pb 82%"}, {"frequency_cm-1": 37, "symmetry": "A", "area_percent_of_strongest": null, "kinetic_energy_and_motion": "Pb 92%"}, {"frequency_cm-1": 48, "symmetry": "B", "area_percent_of_strongest": null, "kinetic_energy_and_motion": "Pb 95%"}, {"frequency_cm-1": 54, "symmetry": "A", "area_percent_of_strongest": 6, "kinetic_energy_and_motion": "Pb 97%"}, {"frequency_cm-1": 55, "symmetry": "B", "area_percent_of_strongest": "<1", "kinetic_energy_and_motion": "Pb 79%, O 16%"}, {"frequency_cm-1": 59, "symmetry": "B", "area_percent_of_strongest": 14, "kinetic_energy_and_motion": "Pb 82%"}, {"frequency_cm-1": 71, "symmetry": "A", "area_percent_of_strongest": 13, "kinetic_energy_and_motion": "Pb 89%"}, {"frequency_cm-1": 71, "symmetry": "B", "area_percent_of_strongest": 6, "kinetic_energy_and_motion": "Pb 91%"}, {"frequency_cm-1": 77, "symmetry": "A", "area_percent_of_strongest": 2, "kinetic_energy_and_motion": "Pb 90%"}, {"frequency_cm-1": 80, "symmetry": "A", "area_percent_of_strongest": 9, "kinetic_energy_and_motion": "Pb 80%, O 17%"}, {"frequency_cm-1": 84, "symmetry": "B", "area_percent_of_strongest": 3, "kinetic_energy_and_motion": "Pb 77%, O 19%"}, {"frequency_cm-1": 88, "symmetry": "A", "area_percent_of_strongest": 7, "kinetic_energy_and_motion": "Pb 53%, O 31%, Ge 16%"}, {"frequency_cm-1": 92, "symmetry": "B", "area_percent_of_strongest": 7, "kinetic_energy_and_motion": "Pb 47%, O 39%"}, {"frequency_cm-1": 109, "symmetry": "A", "area_percent_of_strongest": 4, "kinetic_energy_and_motion": "Pb 70%, O 26%"}, {"frequency_cm-1": 111, "symmetry": "B", "area_percent_of_strongest": 7, "kinetic_energy_and_motion": "Pb 71%, O 23%"}, {"frequency_cm-1": 116, "symmetry": "A", "area_percent_of_strongest": 43, "kinetic_energy_and_motion": "Pb 58%, O 36%"}, {"frequency_cm-1": 122, "symmetry": "B", "area_percent_of_strongest": 7, "kinetic_energy_and_motion": "Pb 58%, O 31%"}, {"frequency_cm-1": 128, "symmetry": "B", "area_percent_of_strongest": 9, "kinetic_energy_and_motion": "Pb 53%, O 31%, Ge 16%"}, {"frequency_cm-1": 144, "symmetry": "A", "area_percent_of_strongest": 100, "kinetic_energy_and_motion": "Pb 49%, O 30%, Ge 21%"}, {"frequency_cm-1": 155, "symmetry": "B", "area_percent_of_strongest": 7, "kinetic_energy_and_motion": "O 46%, Pb 33%, Ge 22%"}, {"frequency_cm-1": 159, "symmetry": "A", "area_percent_of_strongest": 15, "kinetic_energy_and_motion": "O 61%, Ge 29%"}, {"frequency_cm-1": 175, "symmetry": "B", "area_percent_of_strongest": 2, "kinetic_energy_and_motion": "O 81%; turns GeO₄ groups"}, {"frequency_cm-1": 184, "symmetry": "A", "area_percent_of_strongest": 4, "kinetic_energy_and_motion": "O 44%, Ge 39%, Pb 17%; shifts GeO₄ groups"}, {"frequency_cm-1": 190, "symmetry": "B", "area_percent_of_strongest": 4, "kinetic_energy_and_motion": "Ge 59%, O 27%; shifts GeO₄ groups"}, {"frequency_cm-1": 191, "symmetry": "A", "area_percent_of_strongest": 11, "kinetic_energy_and_motion": "O 89%; turns GeO₄ groups"}, {"frequency_cm-1": 214, "symmetry": "A", "area_percent_of_strongest": 1, "kinetic_energy_and_motion": "O 80%, Ge 15%; turns GeO₄ groups"}, {"frequency_cm-1": 228, "symmetry": "B", "area_percent_of_strongest": 1, "kinetic_energy_and_motion": "O 93%; turns GeO₄ groups"}, {"frequency_cm-1": 241, "symmetry": "A", "area_percent_of_strongest": 16, "kinetic_energy_and_motion": "O 88%"}, {"frequency_cm-1": 252, "symmetry": "B", "area_percent_of_strongest": 2, "kinetic_energy_and_motion": "O 89%"}, {"frequency_cm-1": 277, "symmetry": "A", "area_percent_of_strongest": 11, "kinetic_energy_and_motion": "O 88%; bends GeO₄ groups"}, {"frequency_cm-1": 290, "symmetry": "B", "area_percent_of_strongest": 6, "kinetic_energy_and_motion": "O 89%; bends GeO₄ groups"}, {"frequency_cm-1": 314, "symmetry": "A", "area_percent_of_strongest": 2, "kinetic_energy_and_motion": "O 83%, Ge 16%; bends GeO₄ groups"}, {"frequency_cm-1": 331, "symmetry": "B", "area_percent_of_strongest": 2, "kinetic_energy_and_motion": "O 70%, Ge 29%; bends GeO₄ groups"}, {"frequency_cm-1": 341, "symmetry": "A", "area_percent_of_strongest": 3, "kinetic_energy_and_motion": "O 78%, Ge 20%; bends GeO₄ groups"}, {"frequency_cm-1": 345, "symmetry": "B", "area_percent_of_strongest": 2, "kinetic_energy_and_motion": "O 76%, Ge 23%; bends GeO₄ groups"}, {"frequency_cm-1": 356, "symmetry": "A", "area_percent_of_strongest": 9, "kinetic_energy_and_motion": "O 91%; bends GeO₄ groups"}, {"frequency_cm-1": 367, "symmetry": "B", "area_percent_of_strongest": 1, "kinetic_energy_and_motion": "O 96%; bends GeO₄ groups"}, {"frequency_cm-1": 378, "symmetry": "A", "area_percent_of_strongest": 2, "kinetic_energy_and_motion": "O 85%; bends GeO₄ groups"}, {"frequency_cm-1": 380, "symmetry": "B", "area_percent_of_strongest": 1, "kinetic_energy_and_motion": "O 90%; stretches Pb–O"}, {"frequency_cm-1": 389, "symmetry": "A", "area_percent_of_strongest": 5, "kinetic_energy_and_motion": "O 84%; bends GeO₄ groups"}, {"frequency_cm-1": 417, "symmetry": "B", "area_percent_of_strongest": 1, "kinetic_energy_and_motion": "O 94%; bends GeO₄ groups"}, {"frequency_cm-1": 449, "symmetry": "A", "area_percent_of_strongest": "<1", "kinetic_energy_and_motion": "O 96%; stretches Pb–O"}, {"frequency_cm-1": 514, "symmetry": "B", "area_percent_of_strongest": "<1", "kinetic_energy_and_motion": "O 96%; stretches Pb–O"}, {"frequency_cm-1": 661, "symmetry": "A", "area_percent_of_strongest": 2, "kinetic_energy_and_motion": "O 85%, Ge 15%; stretches Ge–O antisymmetrically"}, {"frequency_cm-1": 663, "symmetry": "B", "area_percent_of_strongest": "<1", "kinetic_energy_and_motion": "O 86%; stretches Ge–O antisymmetrically"}, {"frequency_cm-1": 688, "symmetry": "B", "area_percent_of_strongest": "<1", "kinetic_energy_and_motion": "O 85%, Ge 15%; stretches Ge–O antisymmetrically"}, {"frequency_cm-1": 690, "symmetry": "A", "area_percent_of_strongest": "<1", "kinetic_energy_and_motion": "O 84%, Ge 16%; stretches Ge–O antisymmetrically"}, {"frequency_cm-1": 703, "symmetry": "A", "area_percent_of_strongest": 3, "kinetic_energy_and_motion": "O 84%, Ge 16%; stretches Ge–O antisymmetrically"}, {"frequency_cm-1": 738, "symmetry": "B", "area_percent_of_strongest": "<1", "kinetic_energy_and_motion": "O 79%, Ge 21%; stretches Ge–O antisymmetrically"}, {"frequency_cm-1": 754, "symmetry": "A", "area_percent_of_strongest": 4, "kinetic_energy_and_motion": "O 99%; stretches Ge–O symmetrically"}, {"frequency_cm-1": 759, "symmetry": "B", "area_percent_of_strongest": "<1", "kinetic_energy_and_motion": "O 99%; stretches Ge–O symmetrically"}], "optical_modes_by_where_symmetry_allows_them": {"Raman and infrared": "26A + 25B"}, "mean_electronic_permittivity": 5.01}, "structure": {"cell": {"a": 5.314, "b": 10.552, "c": 5.543, "beta": 93.17}, "sites": [["Pb", "2a", 0.0058, 0, 0.019], ["Pb", "2a", 0.0146, 0.7332, 0.4953], ["Pb", "2a", 0.476, 0.2487, 0.0526], ["Ge", "2a", 0.4758, 0.0082, 0.5536], ["O", "2a", 0.1248, 0.6936, 0.8933], ["O", "2a", 0.2, 0.5434, 0.4029], ["O", "2a", 0.3332, 0.0691, 0.8109], ["O", "2a", 0.3296, 0.0904, 0.3058], ["O", "2a", 0.4265, 0.8446, 0.5323]], "relaxed_in": "r²SCAN", "starting_structure": "a measured one from the Crystallography Open Database"}, "ground_state": {"method": "r²SCAN", "program": "dft", "energy_above_hull_meV_per_atom": 0, "magnetic_order": "none"}, "notes_on_the_results": {"notes": ["Its lines under 50 cm⁻¹ aren't counted among the strongest, in the shares or in the efficiencies. They lie close to the laser's own line, and their areas go nearly as the inverse square of an unsure frequency. As calculated, and in percent of the strongest line above 50 cm⁻¹, those areas are 5 at 31, 8 at 37 and 2 at 48 cm⁻¹.", "In the vibration at 144 cm⁻¹, with the largest move of an atom taken as 0.1 Å, the first-order changes of length include −0.03 to +0.09 Å for Pb–O (2.20 to 2.57 Å long, and changing most at 2.57).", "For the three strongest lines above 50 cm⁻¹, the sites with at least 15% of the kinetic energy are: Pb1 (24%) and Ge (21%) in the A line at 144 cm⁻¹; Pb3 (29%), Pb2 (16%) and O3 (16%) in the A line at 116 cm⁻¹; O1 (79%) in the A line at 241 cm⁻¹. An element's sites are numbered in the structure's order.", "With a least direct gap of only 2.84 eV in r²SCAN, the Raman strengths are rough, and in our test a gap of 1.2 eV gave ZnO the wrong strongest line. They grow fast as a gap narrows, so any error in the gap shows in them, and a laser of 2.33 eV that is near the real gap, or above it, gives other strengths, by resonance.", "Polar modes are given at their transverse frequencies, with only the Raman area that is scattered within about 15 cm⁻¹ of those. Their longitudinal and oblique waves scatter at other frequencies, up to 765 cm⁻¹, and are left out of the lines, the total and the shares.", "The remaining notes are on the crystal's structure and ground state.", "Learned potentials relaxed some other structures of this formula and put them higher, and DFT didn't calculate them, so one may still be lower."]}, "run_times": {"this_property": ["r²SCAN DFPT Γ-point phonons, permittivity and Born charges with their ground state (18 atoms, 48 k-points, further k-points of its own for the field's response): 83 s on 16 vCPUs (AMD EPYC).", "r²SCAN DFPT Raman tensors and χ⁽²⁾ with their ground state (18 atoms, 60 k-points, further k-points of its own for the field's response): 3.3 min on 16 vCPUs (AMD EPYC).", "Together these used 75 vCPU-minutes."]}}